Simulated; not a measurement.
{"formula": "Ag2TeSe2S", "space_group": "Cc", "property": "Seebeck coefficient against doping and temperature", "of": {"carriers": "electrons"}, "method": {"name": "Boltzmann equation at a constant relaxation time, on HSE06's bands with spin–orbit coupling, as our own script fitted them to its levels and r²SCAN's", "program": "The DFT code and BoltzTraP2 26.3.1", "known_error": "In our tests on 16 doped crystals with gaps under 1 eV in r²SCAN, it missed 66 measured coefficients by 20 μV/K in the median, and nine in ten by under 70."}, "notes": ["Each mass is that of one parabolic band with as many electrons and the same conductivity or Seebeck coefficient.", "The values without an axis are for grains of all orientations side by side. In so low a symmetry the axes are the conductivity's principal ones, which are found anew at each doping and temperature.", "While one sign of carrier conducts, the coefficient depends on how the relaxation time changes with energy, and not on its length. The second set of values has scattering in proportion to the density of states, which in doped crystals missed measurements by more, nearly always falling short, and sometimes had the wrong sign.", "The highest power factor is sought among the dopings of 10¹⁷ to 10²¹ per cm³ that give the coefficient the carriers' own sign, and leave the Fermi level within 0.5 eV of the gap.", "Doping only moves the Fermi level in the static crystal's bands, which is crude at 10²¹ per cm³. Phonon drag and polarons are left out, and whether the crystal can be so doped or so heated isn't calculated.", "The remaining notes are on the crystal's structure and ground state.", "r²SCAN+rVV10 puts Cu's and Ag's filled d levels too high, so such a compound's gap is typically 0.6 to 1.1 eV too narrow, and can close."], "caution": "Some of these results are doubtful; see the notes after them.", "structure": {"cell": {"a": 6.983, "b": 11.809, "c": 7.485, "beta": 113.1}, "sites": [["Ag", "4a", 0, 0.0753, 0], ["Ag", "4a", 0.0238, 0.2635, 0.5099], ["Te", "4a", 0.4996, 0.0958, 0.4971], ["Se", "4a", 0.2488, 0.3889, 0.8168], ["Se", "4a", 0.2507, 0.0569, 0.7851], ["S", "4a", 0.2896, 0.2554, 0.3453]], "relaxed_in": "r²SCAN+rVV10", "starting_structure": "a calculated one from the Open Quantum Materials Database"}, "values": {"net_doping_per_cm3": [1e+18, 1e+19, 1e+20, 1e+21], "seebeck_coefficient_microvolt_per_K": {"300 K": [-478, -291, -145, -51], "600 K": [-617, -421, -236, -90], "900 K": [-673, -486, -293, -121]}, "seebeck_coefficient_with_scattering_by_density_of_states_microvolt_per_K": {"300 K": [-366, -175, -54, 10], "600 K": [-496, -300, -127, -11], "900 K": [-569, -379, -190, -40]}, "seebeck_coefficient_by_axis_microvolt_per_K": {"best conducting": {"300 K": [-456, -271, -147, -58], "600 K": [-612, -416, -237, -94], "900 K": [-676, -487, -294, -122]}, "second": {"300 K": [-496, -306, -140, -44], "600 K": [-618, -421, -234, -86], "900 K": [-667, -485, -291, -120]}, "third": {"300 K": [-501, -312, -153, -51], "600 K": [-627, -430, -242, -87], "900 K": [-677, -490, -295, -119]}}, "conductivity_over_relaxation_time_1e18_per_ohm_m_s": {"300 K": [0.054, 0.53, 4.7, 31], "600 K": [0.041, 0.4, 3.8, 26], "900 K": [0.031, 0.3, 2.9, 21]}, "conductivity_over_relaxation_time_by_axis_1e18_per_ohm_m_s": {"best conducting": {"300 K": [0.076, 0.72, 5.8, 39], "600 K": [0.051, 0.51, 4.6, 33], "900 K": [0.038, 0.37, 3.6, 27]}, "second": {"300 K": [0.061, 0.61, 5.6, 35], "600 K": [0.049, 0.49, 4.6, 30], "900 K": [0.036, 0.36, 3.4, 25]}, "third": {"300 K": [0.026, 0.26, 2.6, 18], "600 K": [0.022, 0.22, 2.1, 15], "900 K": [0.017, 0.17, 1.6, 12]}}, "undoped_seebeck_coefficient_microvolt_per_K": {"600 K": -31, "900 K": 12}, "undoped_seebeck_coefficient_with_scattering_by_density_of_states_microvolt_per_K": {"600 K": -308, "900 K": -122}, "undoped_seebeck_coefficient_by_axis_microvolt_per_K": {"best conducting": {"600 K": 210, "900 K": 136}, "second": {"600 K": -335, "900 K": -138}, "third": {"600 K": -129, "900 K": -16}}, "undoped_conductivity_over_relaxation_time_1e18_per_ohm_m_s": {"600 K": 4.5e-05, "900 K": 0.0048}, "undoped_conductivity_over_relaxation_time_by_axis_1e18_per_ohm_m_s": {"best conducting": {"600 K": 6.6e-05, "900 K": 0.0067}, "second": {"600 K": 4.5e-05, "900 K": 0.005}, "third": {"600 K": 2.3e-05, "900 K": 0.0026}}, "undoped_carriers_of_each_sign_per_cm3": {"600 K": 560000000000000.0, "900 K": 7.8e+16}, "fermi_level_above_the_conduction_band_bottom_eV": {"300 K": [-0.07, 0.0, 0.08, 0.24], "600 K": [-0.22, -0.1, 0.03, 0.21], "900 K": [-0.41, -0.23, -0.05, 0.17]}, "conductivity_mass_in_electron_masses": {"300 K": [0.52, 0.53, 0.6, 0.92], "600 K": [0.69, 0.7, 0.74, 1.1], "900 K": [0.93, 0.94, 0.98, 1.3]}, "seebeck_mass_in_electron_masses": {"300 K": [0.89, 0.95, 1.3, 1.7], "600 K": [1.3, 1.3, 1.4, 1.6], "900 K": [1.5, 1.5, 1.5, 1.5]}, "highest_power_factor_over_relaxation_time_1e10_W_per_m_K2_s": {"300 K": 10, "600 K": 26, "900 K": 35}, "doping_at_that_power_factor_per_cm3": {"300 K": 2e+20, "600 K": 4e+20, "900 K": 5e+20}, "seebeck_coefficient_at_that_power_factor_microvolt_per_K": {"300 K": -115, "600 K": -148, "900 K": -172}, "gap_of_these_bands_eV": 1.24}, "ground_state": {"method": "r²SCAN+rVV10", "program": "dft", "energy_above_hull_meV_per_atom": 3, "magnetic_order": "none"}, "notes_on_the_results": {"notes": ["The bands are r²SCAN's, corrected by a fit to HSE06's own levels at 39 k-points. Near the edges the fit misses a point that is left out of it by about 5 meV, on average.", "The bands have a gap of 1.24 eV, against a gap of 0.72 eV in r²SCAN with spin–orbit coupling.", "Within 0.3 eV of their bottom, the conduction bands have minima at Γ (one valley), at a point near k = (0.22, 1, −0.18) (2 valleys, in one spin–orbit branch, 0.05 eV higher), at a point near k = (0.22, 1, −0.5) (2 valleys, in one spin–orbit branch, 0.07 eV higher), at a point near k = (0.67, 0, −0.33) (2 valleys, in one spin–orbit branch, 0.18 eV higher) and further off at other points. Here k is in the reciprocal axes of the conventional cell. Valleys with a barrier of under 15 meV between them count as one. Where the coupling parts the spins, a valley that is named for a point may lie beside it. Where two bands cross, the interpolation can make the crossing look like a valley.", "The sums count the calculated bands' states within 1.2 eV of the band edges, with BoltzTraP2's limit on the Fermi function's argument (fd._FD_XMAX) set to 60. For the second set, our script finds the mean squared velocity at each energy in bins of 0.005 meV, on up to eight randomly shifted k-meshes.", "BoltzTraP2 interpolated the bands from 480 k-points that symmetry leaves distinct, and misses further points near the edges by about 3 meV. As a check, the sums were repeated with those further points in the interpolation, with other random shifts. That changes the given tables of Seebeck coefficients and conductivities by 2% or less, with a coefficient's size taken as at least 86 μV/K and at most 500.", "The undoped crystal's own electrons and holes change the coefficient by 10 μV/K or more up to 10¹⁸ per cm³ at 900 K, and the second set's often at heavier doping and lower temperature too. Those values hang on the gap, and on giving electrons and holes the same relaxation time.", "The undoped values hang on the gap, and the coefficient above all on the assumption that electrons and holes have the same relaxation time. At 900 K the two sets disagree even in its sign, so the bands alone don't settle it. At 600 and 900 K they hold only for a perfect crystal, since a real one's defects can outnumber so few carriers. At 300 K so few carriers cross the gap that they aren't given.", "The remaining notes are on the crystal's structure and ground state.", "The crystal's relaxation moved far from the starting structure."]}, "run_times": {"this_property": ["r²SCAN single point, 2 runs (12 atoms): 15 s (32 k-points) and 38 s (135 k-points) on 4 vCPUs (AMD EPYC).", "r²SCAN single point with band energies (12 atoms, 84 k-points, bands at 150 k-points): 37 s on 16 vCPUs (AMD EPYC).", "r²SCAN single point with band energies (12 atoms, 84 k-points, bands at 5 k-points): 35 s on 4 vCPUs (AMD EPYC).", "r²SCAN+SOC single point with band energies, 10 runs (12 atoms, 84 k-points): from 29 s (bands at 9 k-points) to 96 s (bands at 84 k-points) on 16 vCPUs, summing to 9.3 min.", "Gaussian-process model of a hybrid's correction to the bands, 3 runs: 4 to 6 s each on 4 vCPUs (Intel Xeon), summing to 14 s.", "HSE06+SOC single point with band energies, 4 runs (12 atoms, 20 k-points, light settings): from 86 s (bands at 6 k-points) to 2.1 min (bands at 9 k-points) on 32 vCPUs (AMD EPYC), summing to 7.3 min.", "BoltzTraP2, band interpolation and Boltzmann transport, 2 runs (12 atoms, 18 bands): 56 s (516 irreducible k-points) and 75 s (480 irreducible k-points) on 4 vCPUs (AMD EPYC).", "BoltzTraP2, band interpolation and search for valleys (12 atoms, 18 bands, 480 irreducible k-points): 16 s on 4 vCPUs (Intel Xeon).", "Together these used 6.8 vCPU-hours."]}}